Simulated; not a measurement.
{"title": "W dissolved in Nb₂N", "series": ["Guests in Nb₂N, between the sites", "Guests in Nb₂N, on the Nb site", "W in conducting nitrides, between the sites", "W in conducting nitrides, on a metal's site"], "method": "Plane-wave PAW DFT in our DFT code, in a neutral periodic cell of the ideal crystal, of fixed size, at 0 K, with no zero-point energy or spin–orbit coupling. The learned potential PET-OMat-S 1.0 proposed starting structures, and gives none of the values. r²SCAN relaxed them with quicker settings: a 2×2×2 k-mesh, a smearing of 0.2 eV, coarser grids, larger cores for a host's late metals, and plane waves that fade out around 390 eV. r²SCAN's energies are single points at those structures, on a 6×6×6 mesh (interpolated from a coarser one) with that cutoff at 510 eV and a search for lower electronic and magnetic states, and are extrapolated from a smearing of 0.1 eV to none. PBEsol, RPBE and optB86b-vdW gave single points on the coarse mesh, with spin only where r²SCAN has moments and with those structures stretched to each one's own lattice, and take r²SCAN's correction for the mesh.", "definitions": "A solution energy is that of putting one guest atom in the crystal, and is positive where that costs energy. The guest comes from body-centred cubic W. A removed host atom goes to a reservoir at either of two limits. Each is where the host meets that pure element (body-centred cubic Nb; N₂ gas) or, if that comes first, where the other element's vacancies cost nothing. Each method has its own limits, which are named as in r²SCAN. These are outer bounds, which ignore antisites, the host's other compounds and any that the guest would form. A relaxation volume is by how much the defect would swell the crystal at a fixed shape (which the bulk modulus also assumes), from the cell's pressure. The strain energy is roughly what that swelling would take off the solution energy, and hasn't been taken off. A route's highest saddle includes the making of any vacancy, and so is its activation energy in equilibrium, along its easiest direction. Routes and sites that aren't listed aren't compared, and may be lower.", "known_errors": "These solution energies haven't been checked against measurements. Interstitials' barriers in compounds haven't been checked against measurements. In compounds, activation energies were on average 51% off the measured ones, and 9 of 10 were too high. That misses our mark for the values. In tests, a final mesh 1.6 times as dense moved 9 solution energies by 0.03 eV on average (0.9% of their size, and 0.06 eV at most). Cells of twice the size moved 15 solution energies by 0.05 eV on average (1.4% of their size, and 0.19 eV at most). VASP in our DFT code's place moved 9 solution energies by 0.01 eV on average (0.3% of their size, and 0.03 eV at most).", "doubts": ["Some of these results are doubtful; see the notes after them."], "host": {"name": "Nb₂N", "structure": "ε-Fe₂N type, a hexagonal metal with half its octahedral holes filled", "space_group": "P-31m (162)", "r²SCAN lattice constants, Å": [5.304, 5.304, 4.977], "r²SCAN bulk modulus, GPa": 270, "supercell": "108 sites, at least 11.72 Å from their images", "formation energy, eV per atom": {"r²SCAN": -1.05, "PBEsol": -1.07, "RPBE": -0.81, "optB86b-vdW": -1.05}, "r²SCAN mean Bader charges, e": {"Nb": 0.89, "N": -1.78}, "r²SCAN chemical potentials, in eV from the pure elements'": {"Nb-rich": {"Nb": 0.0, "N": -3.15}, "N-rich": {"Nb": -1.58, "N": 0.0}}}, "sites": {"on the Nb site": {"solution energy, eV": {"against pure Nb": {"r²SCAN": 1.38, "PBEsol": 1.21, "RPBE": 1.24, "optB86b-vdW": 1.22}, "Nb-rich": {"r²SCAN": 1.38, "PBEsol": 1.21, "RPBE": 1.24, "optB86b-vdW": 1.22}, "N-rich": {"r²SCAN": -0.19, "PBEsol": -0.4, "RPBE": 0.02, "optB86b-vdW": -0.36}}, "agreement": "r²SCAN, PBEsol, RPBE and optB86b-vdW put its value against pure Nb from 1.21 to 1.38 eV, a spread of 12% of r²SCAN's value.", "in r²SCAN": {"guest's nearest atoms' distances, Å": {"N": [2.1, 2.14, 2.14]}, "guest's Bader charge, e": 0.31, "guest's Bader volume, Å³": 17.6, "guest's moment, μB": 0.0, "relaxation volume, Å³": -2.1, "those distances in the perfect crystal, Å": {"N": [2.16, 2.17, 2.17]}, "guest's distance from the site, Å": 0.03, "largest move of a host atom, Å": 0.04, "strain energy of the fixed cell, eV": 0.0, "atoms around the guest (x y z from it, Å)": "N -0.86 1.48 1.22; N 1.75 -0.02 -1.23; N -0.86 -1.53 -1.23; Nb -1.75 -0.04 2.46; Nb 0.91 1.50 2.46; Nb 0.01 3.02 -0.01; Nb -2.62 1.50 -0.01; Nb 2.64 1.49 0.03; Nb -2.61 -1.54 0.03; Nb 0.89 -1.54 2.46; Nb 0.89 1.50 -2.49; Nb -1.75 -0.02 -2.49; Nb 2.65 -1.55 0.01; Nb 0.01 -3.07 0.01; Nb 0.90 -1.55 -2.50"}}, "added, as an interstitial": {"solution energy, eV": {"r²SCAN": 6.6, "PBEsol": 6.69, "RPBE": 6.46, "optB86b-vdW": 6.46}, "agreement": "r²SCAN, PBEsol, RPBE and optB86b-vdW put it from 6.46 to 6.69 eV, a spread of 3% of r²SCAN's value.", "in r²SCAN": {"form": "The guest lies off the sites, 1.21 Å from the nearest. Empty or shared sites: N (1.2 Å from the guest), Nb (1.5 Å from the guest). An atom of Nb (2.3 Å from the guest) lies off the sites, 2.11 Å from an atom of N. An atom of N (3.6 Å from the guest) lies off the sites, 2.14 Å from an atom of Nb.", "guest's nearest atoms' distances, Å": {"Nb": [2.26, 2.34, 2.44, 2.85, 2.89, 2.94]}, "guest's Bader charge, e": -1.07, "guest's Bader volume, Å³": 20.2, "guest's moment, μB": 0.0, "relaxation volume, Å³": 20.6, "atoms around the guest (x y z from it, Å)": "Nb 2.21 -0.37 -0.30; Nb -1.54 1.76 0.07; Nb -1.58 -1.84 -0.24; Nb 0.61 1.47 2.37; Nb 0.68 -1.59 2.32; Nb 0.65 1.41 -2.49; Nb 0.62 -1.61 -2.52; Nb -2.01 -0.10 2.33; Nb -2.00 -0.06 -2.50; N 2.52 1.47 -1.36; Nb 1.50 2.90 -0.07; N -0.27 3.07 1.21; N 2.54 -1.73 1.27; N -0.26 -3.18 -1.31", "strain energy of the fixed cell, eV": 0.25}}}, "compared": {"Nb-rich": {"lowest of these sites": {"r²SCAN": "Nb site", "PBEsol": "Nb site", "RPBE": "Nb site", "optB86b-vdW": "Nb site"}, "each route's highest saddle over the guest on its lowest site, eV": {"as an interstitial": {"r²SCAN": 7.47, "PBEsol": 7.61, "RPBE": 7.32, "optB86b-vdW": 7.34}, "by Nb vacancies": {"r²SCAN": 6.34, "PBEsol": 6.73, "RPBE": 5.9, "optB86b-vdW": 6.47}}, "lowest of these routes": {"r²SCAN": "by Nb vacancies", "PBEsol": "by Nb vacancies", "RPBE": "by Nb vacancies", "optB86b-vdW": "by Nb vacancies"}}, "N-rich": {"lowest of these sites": {"r²SCAN": "Nb site", "PBEsol": "Nb site", "RPBE": "Nb site", "optB86b-vdW": "Nb site"}, "each route's highest saddle over the guest on its lowest site, eV": {"as an interstitial": {"r²SCAN": 9.05, "PBEsol": 9.22, "RPBE": 8.54, "optB86b-vdW": 8.92}, "by Nb vacancies": {"r²SCAN": 4.76, "PBEsol": 5.12, "RPBE": 4.68, "optB86b-vdW": 4.9}}, "lowest of these routes": {"r²SCAN": "by Nb vacancies", "PBEsol": "by Nb vacancies", "RPBE": "by Nb vacancies", "optB86b-vdW": "by Nb vacancies"}}}, "notes_on_the_results": {"doubts": ["The route as an interstitial has doubts, which its own record lists."]}, "run_times": ["r²SCAN relaxation of the perfect supercell, in our DFT code (108 atoms): 61 s on 16 vCPUs (AMD EPYC).", "r²SCAN single points at the full cutoff, on the fine mesh with a search for lower electronic states, and on the coarse mesh, in our DFT code, 6 runs (108 to 109 atoms): 634 to 873 s each on 16 vCPUs (AMD EPYC, Intel Xeon).", "single points in PBEsol, RPBE, optB86b-vdW, in our DFT code, 2 runs (108 atoms): 146 to 214 s each on 8 vCPUs (AMD EPYC).", "relaxations of a reference crystal or molecule in each functional, in our DFT code, 8 runs (1 to 9 atoms): 7 to 87 s each on 8 vCPUs (AMD EPYC).", "a search for single sites' forms with the learned potential PET-OMat-S 1.0, which only proposes structures (108 atoms): 102 s on 4 vCPUs (AMD EPYC).", "r²SCAN relaxations of one site, in our DFT code (108 atoms): 436 s on 8 vCPUs (Intel Xeon).", "a search for forms and paths with the learned potential PET-OMat-S 1.0, which only proposes structures (109 atoms): 2,126 s on 8 vCPUs (AMD EPYC).", "a stretch of the search for the lowest path, which is many r²SCAN relaxations and elastic bands, in our DFT code, 7 runs (109 atoms): 428 to 3,480 s each on 16 vCPUs (AMD EPYC, Intel Xeon).", "r²SCAN single points at the full cutoff, on the fine mesh with a search for lower electronic states, and on the coarse mesh, in our DFT code (109 atoms): 37 s on one H100.", "single points in PBEsol, RPBE, optB86b-vdW, in our DFT code (109 atoms): 28 s on one H100.", "single points in HSE06, in our DFT code (109 atoms): 53 s on one H100."]}